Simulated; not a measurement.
{"formula": "Ti4ZnAlC2", "space_group": "P-6m2", "property": "optical response and colour of a metal", "method": {"name": "r²SCAN", "program": "dft", "known_error": "In our tests on 21 metals, its reflectance near 633 nm missed the measured one by 4 percentage points in the median, but by 19 to 28 in copper, TiN and AuAl₂, and in an earlier test by 38 in VN."}, "notes": ["The spectrum is that of independent particles, without local fields or spin–orbit coupling. The free electrons' damping isn't calculated, but taken as 0.1 eV. The transitions between bands are smeared by 0.1 eV, and their lifetimes, which would smooth peaks and dips, are left out.", "A reflectance is a flat surface's at normal incidence, and the colour is that of its mirror reflection in daylight. They and ε are means over polarisations. The film is free-standing and has that mean ε, and the sunlight is AM1.5G. The sphere is far smaller than the wavelength, and a value for a range is a mean over photon energy. The dip is the lowest clear local minimum from 390 to 750 nm, and its place is only rough.", "The lowest plasmon is taken as the first energy at which ε₁ rises through zero with an ε₂ under 2, or under 5 if that zero is sharp. The strongest peak of energy loss can lie far higher. Over 8 eV ε₁ often grazes zero, so the plasmon can be many eV wide, and another zero could have counted. Its energy hasn't been tested against measurement."], "values": {"unscreened_plasma_energy_of_free_electrons_eV": 3.94, "least_unscreened_plasma_energy_over_polarisations_eV": 1.83, "polarisation_of_plasmon_and_onset": "across c", "lowest_plasmon_eV": 16.38, "interband_onset_eV": null, "reflectance_percent": {"450 nm": 46, "550 nm": 41, "633 nm": 41, "650 nm": 41}, "permittivity_at_633_nm": {"ε1": 4.2, "ε2": 12}, "dip_in_reflectance": {"wavelength_nm": 530, "reflectance_percent": 40}, "interband_ε2": {"0.5 eV": 33, "0.75 eV": 25, "1 eV": 31, "1.25 eV": 24, "1.5 eV": 20, "2 eV": 13, "3 eV": 14, "5 eV": 10}, "colour_CIELAB": {"L*": 71, "a*": 2, "b*": -4, "C*": 5}, "sunlight_absorbed_by_an_opaque_piece_percent": 48, "daylight_through_a_10_nm_film_percent": 33, "width_of_hyperbolic_range_eV": 0.0, "absorption_of_a_small_sphere_in_water_um2_per_um3": {"400 to 700 nm": 14, "700 to 1350 nm": 6.7}, "mean_interband_ε2_from_800_to_2500_nm": 26}, "structure": {"cell": {"a": 3.048, "c": 13.689}, "sites": [["Ti", "2g", 0, 0, 0.3333], ["Ti", "2h", "1/3", "2/3", 0.165], ["Zn", "1a", 0, 0, 0], ["Al", "1d", "1/3", "2/3", 0.5], ["C", "2i", "2/3", "1/3", 0.2488]], "relaxed_in": "r²SCAN", "starting_structure": "a calculated one from the Open Quantum Materials Database"}, "ground_state": {"method": "r²SCAN", "program": "dft", "energy_above_hull_meV_per_atom": 33, "magnetic_order": "none"}, "notes_on_the_results": {"notes": ["The free electrons' plasma energy is 3.94 eV (4.6 across c and 1.8 along c). The plasmon is given for light polarised across c, where the crystal conducts best. That polarisation's ε₁ first rises through zero at 0.90 eV, but with an ε₂ of 33 that is too damped to count as a plasmon. The lowest zero that is sharp, or has little loss, is the plasmon at 16.38 eV.", "Up to 8 eV, the mean ε₂ of the transitions between bands has a local peak of 16 at 2.7 eV. For light polarised across c, the ε₂ of the transitions between bands is already over 1 at 0.3 eV, the lowest energy that is looked at, so no onset is given. A clear window, in which it stays under 1 just above the plasmon, is looked for only where the plasmon lies under 5 eV.", "Between 0.5 and 5 eV, a small sphere of it in water absorbs with its most prominent peak at 1.80 eV, where its cross-section for each volume is 14 μm² per μm³ and ε is 0.89 + 11i. By 5 eV that cross-section has risen further, to 55. The sphere's plasmon needs ε₁ near −3.5 and a small ε₂.", "From 4.31 eV to 5.25 eV, ε₁ is negative for one polarisation and positive for another, and that is the widest of several such stretches. But to count as hyperbolic it has to be larger in size than ε₂ in both, and no such range is 0.05 eV wide. Within that stretch it comes nearest at 4.56 eV, where ε is −3.0 + 11i across c and 5.6 + 13i along c."]}, "run_times": {"this_property": ["r²SCAN single point with independent-particle optics (8 atoms, 784 k-points, 92 bands, k·p interpolation between the k-points): 71 s on 4 vCPUs (AMD EPYC)."]}}